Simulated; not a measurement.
{"material": "amorphous SiO₂/largely crystalline HfO₂ with an oxide layer of 75% P and 25% Li", "family": "dipole layers between amorphous silica and largely crystalline hafnia", "design": {"dopant": "Li", "codopant": "P", "share": 75}, "added_cations_1e14_per_cm2": {"Li": 1.81, "P": 5.44}, "method": "Learned potentials made this structure. NEP89 quenched the two films, and PET-MAD relaxed them, and then, with every mass set to 25 u, melted the middle of the stack at 5000 K, held it at 3200 K for 4.5 ps, cooled it to 1400 K in 9 ps and then to 100 K, and relaxed it. r²SCAN at 500 eV (PAW, Γ point, dipole correction) then relaxed it for up to 12 steps, towards 0.12 eV/Å. Atoms tagged 0 stayed where the potentials put them, and those tagged 2 moved as one body. The undoped stacks' and crystalline oxides' values were calculated beforehand in the DFT code, with the same PAW files. A threshold shift is the vacuum step of a blank, which is the same stack with a layer of HfO₂, less this stack's. In trials with P alone, no chain of bonds joined the silica to the hafnia in 3 of 16 cells. The shift of such a cell is that of two separate faces with the oxide between them, and not of a bonded gate stack.", "check_against_measurements": "This method missed its check: for six elements, differences between mean shifts were 0.32 V off, where 0.25 was allowed and predicting no change gives 0.44. That supports a large change's direction, and not its size. The other quantities are unchecked. No measured shift was compared for Li. No measured shift was compared for P.", "limits": "There is no silicon channel, gate metal or fixed charge, and the layer was put at the interface by hand. The potentials have no explicit long-range electrostatics. PET-MAD's energies favour large dipoles more than r²SCAN's do, so it probably exaggerates differences between layers. The slab's free faces can set its gap. The melt's height is fixed by an assumed volume for each oxide, which the added thickness mostly repeats.", "note": "This is one small glass. Its step scatters from glass to glass by 0.6 to 1.2 V, depending on the layer, so only the mean of many is a prediction. A state's shares are as the DFT code divides it among the atoms, and another division would give other shares.", "zero_of_the_shifts": "The blank only adds HfO₂ to HfO₂, which should shift nothing, yet its vacuum step lies 0.26 ± 0.05 V from that of the stack with no layer, for an unknown cause. So the zero of these shifts is unsure by about that much, and those from the blank were mostly more negative than the measured ones.", "threshold_shift_of_all_cells_V": {"mean": -0.681, "standard_error": 0.123, "cells": 127, "mean_from_the_stack_with_no_layer": -0.417}, "r2SCAN": {"vacuum_step_hafnia_less_silica_eV": 0.233, "slab_gap_eV": 3.977, "highest_filled_state_shares": {"O": 0.95, "Si": 0.0, "Hf": 0.05, "P": 0.0, "Li": 0.0}, "lowest_empty_state_shares": {"O": 0.7, "Si": 0.27, "Hf": 0.0, "P": 0.03, "Li": 0.0}, "threshold_shift_V": -1.647, "largest_force_left_eV_per_angstrom": 0.061, "dopants": {"Li": {"effective_coordination_number": 2.61, "oxygen_bond_angstrom": 1.95, "share_of_its_oxygens_on_Si": 0.2, "share_of_its_oxygens_on_Hf": 0.4}, "P": {"effective_coordination_number": 3.84, "oxygen_bond_angstrom": 1.535, "share_of_its_oxygens_on_Si": 0.27, "share_of_its_oxygens_on_Hf": 0.55}}, "Si_O_Si_bridges": 44, "oxygens_on_one_Si": 8, "O_O_bonds": 0}, "structure_from_the_learned_potentials": {"cell_angstrom": [10.5, 10.5, 30.0], "elements": "O O O O O Si Si O Si Si Si O Si Si O O O Si O Si Si O O Si Si Si O O O O O Si O O O O O O O O Si O O O Si O O O O O O O O Si O O O Si Si O Si Si Si O Si O Si O O O O O Hf O O O Hf O Hf O O O O O O O Hf O O O Hf Hf O O O O Hf O O O O O O Hf Hf O Hf O Hf O O Hf O O Hf Hf O O Hf O Hf O Hf O Hf O Hf O O Hf O Hf O O Hf O O O O O O O Hf Hf O P O P P O O Li O O Li O O O O O O O O O P O P P", "tags": "101011000000111100101101001100010011001110100001010111001011010010110110211222221212112212212221212111111112222111222112211211122212121221211211111111111111111111111111", "positions_angstrom": [[9.015, 8.204, 10.857], [6.463, 9.793, 5.458], [6.872, 7.447, 12.204], [7.145, 3.904, 5.838], [6.919, 4.755, 12.855], [9.309, 0.854, 9.193], [5.062, 9.721, 6.296], [4.737, 3.018, 6.382], [2.286, 0.317, 6.375], [1.471, 7.931, 7.644], [6.609, 5.971, 8.731], [3.157, 4.156, 8.112], [1.35, 9.126, 13.25], [6.396, 5.934, 11.859], [0.963, 8.095, 9.239], [3.041, 4.171, 13.099], [5.326, 6.929, 8.356], [5.747, 4.28, 6.573], [9.184, 3.714, 13.142], [3.699, 2.698, 7.571], [0.017, 8.769, 10.41], [4.517, 3.252, 11.142], [3.79, 0.089, 5.739], [7.629, 3.595, 13.783], [8.681, 3.822, 6.406], [6.807, 9.943, 8.725], [10.127, 10.269, 9.999], [9.602, 7.094, 14.737], [4.597, 8.189, 6.186], [6.177, 4.528, 8.124], [0.676, 4.201, 8.75], [3.843, 2.046, 10.245], [8.748, 3.639, 8.026], [8.982, 10.395, 5.518], [0.501, 10.056, 14.148], [6.85, 5.726, 10.306], [1.889, 9.407, 7.087], [8.011, 6.479, 8.01], [9.67, 2.229, 9.961], [7.676, 0.748, 9.19], [2.153, 4.059, 9.375], [4.516, 2.015, 8.79], [7.713, 3.919, 15.334], [9.978, 0.842, 7.735], [9.97, 1.032, 6.119], [5.452, 10.163, 7.835], [8.366, 7.775, 5.696], [2.302, 2.557, 10.007], [2.732, 6.909, 7.392], [2.924, 9.626, 13.063], [0.962, 0.732, 5.511], [3.875, 0.6, 10.947], [5.076, 0.656, 13.215], [3.64, 0.448, 12.558], [9.45, 2.54, 5.759], [2.49, 1.681, 7.249], [2.624, 5.061, 10.574], [7.912, 9.303, 6.036], [7.53, 8.696, 11.367], [6.618, 9.002, 10.03], [9.066, 6.73, 6.75], [3.764, 4.604, 11.661], [4.341, 6.862, 7.047], [4.889, 5.607, 6.142], [6.684, 0.498, 13.403], [9.337, 5.275, 6.068], [9.75, 3.674, 9.303], [7.411, 10.073, 12.254], [0.046, 7.358, 7.08], [0.912, 8.826, 11.717], [9.592, 4.563, 10.75], [7.828, 9.237, 7.67], [9.624, 9.433, 23.002], [3.979, 0.364, 18.75], [4.068, 5.91, 20.81], [0.236, 0.683, 22.723], [6.955, 7.682, 24.093], [5.804, 2.433, 24.533], [4.364, 2.431, 23.013], [2.996, 9.424, 24.475], [6.915, 9.708, 20.141], [0.552, 5.933, 24.538], [9.316, 5.951, 20.882], [5.804, 5.936, 24.533], [10.278, 2.684, 16.944], [9.404, 2.372, 20.873], [6.956, 4.183, 24.098], [2.994, 5.928, 24.486], [6.419, 7.599, 18.822], [0.237, 4.181, 22.726], [9.621, 2.433, 23.005], [10.474, 5.927, 19.053], [2.959, 0.681, 22.528], [5.484, 4.181, 22.717], [2.995, 2.423, 24.492], [2.603, 1.743, 12.806], [9.622, 5.933, 23.001], [3.989, 2.484, 20.943], [0.552, 2.43, 24.542], [1.279, 4.032, 18.652], [6.85, 10.106, 14.75], [4.155, 9.368, 20.876], [8.288, 1.791, 18.649], [1.053, 4.152, 16.503], [7.505, 3.142, 17.23], [3.908, 7.683, 18.862], [7.916, 7.644, 20.239], [5.486, 7.679, 22.707], [4.367, 5.929, 23.012], [2.962, 7.669, 22.527], [8.243, 2.437, 24.47], [5.345, 5.962, 19.136], [1.597, 9.685, 20.742], [9.256, 4.205, 18.916], [1.704, 7.678, 24.112], [1.702, 4.178, 24.118], [8.212, 4.183, 22.514], [1.609, 5.888, 20.363], [2.712, 7.627, 20.432], [8.212, 0.687, 22.513], [6.953, 0.684, 24.096], [6.766, 5.964, 20.685], [3.068, 0.78, 20.414], [8.243, 9.434, 24.463], [2.661, 4.017, 20.316], [6.752, 4.44, 18.657], [7.761, 1.063, 20.457], [2.959, 4.171, 22.534], [0.553, 9.431, 24.54], [4.369, 9.429, 23.004], [1.593, 2.172, 20.168], [1.704, 0.679, 24.114], [0.963, 5.278, 14.7], [0.24, 7.684, 22.718], [7.857, 4.258, 20.424], [5.804, 9.433, 24.526], [8.244, 5.937, 24.465], [8.988, 7.261, 18.662], [8.214, 7.681, 22.511], [9.588, 9.257, 20.703], [6.712, 2.592, 20.781], [5.482, 0.683, 22.711], [10.377, 2.405, 18.965], [5.249, 9.329, 18.946], [4.022, 4.117, 18.795], [7.319, 10.348, 16.255], [5.43, 3.04, 16.926], [10.113, 4.44, 12.201], [0.369, 9.448, 19.813], [10.405, 5.895, 12.595], [1.404, 2.844, 14.664], [9.173, 7.689, 16.666], [4.886, 5.528, 17.073], [0.304, 5.871, 17.105], [10.132, 0.026, 15.627], [3.08, 3.81, 16.485], [8.624, 9.619, 16.452], [0.159, 0.13, 18.887], [0.879, 3.502, 12.215], [6.193, 9.902, 17.185], [4.769, 5.811, 11.932], [7.234, 2.046, 13.414], [7.478, 1.37, 16.253], [1.451, 7.529, 13.811], [4.37, 4.1, 17.236], [0.868, 8.094, 19.214], [1.99, 3.042, 13.336], [0.326, 6.523, 14.155]]}, "structure_after_r2SCAN": {"cell_angstrom": [10.5, 10.5, 30.0], "elements": "O O O O O Si Si O Si Si Si O Si Si O O O Si O Si Si O O Si Si Si O O O O O Si O O O O O O O O Si O O O Si O O O O O O O O Si O O O Si Si O Si Si Si O Si O Si O O O O O Hf O O O Hf O Hf O O O O O O O Hf O O O Hf Hf O O O O Hf O O O O O O Hf Hf O Hf O Hf O O Hf O O Hf Hf O O Hf O Hf O Hf O Hf O Hf O O Hf O Hf O O Hf O O O O O O O Hf Hf O P O P P O O Li O O Li O O O O O O O O O P O P P", "tags": "101011000000111100101101001100010011001110100001010111001011010010110110211222221212112212212221212111111112222111222112211211122212121221211211111111111111111111111111", "positions_angstrom": [[9.034, 8.194, 10.842], [6.463, 9.793, 5.458], [6.89, 7.479, 12.195], [7.145, 3.904, 5.838], [6.947, 4.772, 12.787], [9.305, 0.854, 9.195], [5.062, 9.721, 6.296], [4.737, 3.018, 6.382], [2.286, 0.317, 6.375], [1.471, 7.931, 7.644], [6.609, 5.971, 8.731], [3.157, 4.156, 8.112], [1.389, 9.159, 13.225], [6.412, 5.972, 11.846], [0.975, 8.097, 9.229], [3.077, 4.2, 13.068], [5.326, 6.929, 8.356], [5.747, 4.28, 6.573], [9.234, 3.752, 13.091], [3.699, 2.698, 7.571], [0.03, 8.769, 10.406], [4.53, 3.287, 11.105], [3.79, 0.089, 5.739], [7.677, 3.629, 13.711], [8.681, 3.822, 6.406], [6.807, 9.943, 8.725], [10.118, 10.258, 9.98], [9.611, 7.122, 14.612], [4.597, 8.189, 6.186], [6.177, 4.528, 8.124], [0.676, 4.201, 8.75], [3.851, 2.061, 10.247], [8.748, 3.639, 8.026], [8.982, 10.395, 5.518], [0.546, 10.106, 14.106], [6.865, 5.755, 10.294], [1.889, 9.407, 7.087], [8.011, 6.479, 8.01], [9.677, 2.229, 9.953], [7.671, 0.757, 9.172], [2.153, 4.064, 9.375], [4.516, 2.015, 8.79], [7.784, 3.993, 15.24], [9.978, 0.842, 7.735], [9.97, 1.032, 6.119], [5.452, 10.163, 7.835], [8.366, 7.775, 5.696], [2.31, 2.56, 9.991], [2.732, 6.909, 7.392], [2.966, 9.647, 13.037], [0.962, 0.732, 5.511], [3.911, 0.611, 10.931], [5.128, 0.679, 13.18], [3.682, 0.468, 12.545], [9.45, 2.54, 5.759], [2.49, 1.681, 7.249], [2.636, 5.081, 10.55], [7.912, 9.303, 6.036], [7.555, 8.709, 11.347], [6.633, 8.977, 10.004], [9.066, 6.73, 6.75], [3.786, 4.64, 11.638], [4.341, 6.862, 7.047], [4.889, 5.607, 6.142], [6.743, 0.544, 13.327], [9.337, 5.275, 6.068], [9.75, 3.675, 9.3], [7.445, 10.127, 12.153], [0.046, 7.358, 7.08], [0.947, 8.856, 11.689], [9.597, 4.58, 10.711], [7.828, 9.237, 7.67], [9.804, 9.583, 22.858], [4.136, 0.5, 18.604], [4.236, 6.056, 20.66], [0.417, 0.833, 22.578], [7.136, 7.832, 23.948], [5.984, 2.582, 24.388], [4.545, 2.581, 22.868], [3.176, 9.574, 24.33], [7.059, 9.848, 20.011], [0.732, 6.083, 24.394], [9.48, 6.112, 20.744], [5.985, 6.086, 24.388], [10.36, 2.833, 16.836], [9.568, 2.492, 20.731], [7.137, 4.333, 23.954], [3.175, 6.077, 24.342], [6.576, 7.741, 18.685], [0.418, 4.331, 22.581], [9.802, 2.583, 22.86], [10.624, 6.068, 18.938], [3.139, 0.831, 22.383], [5.665, 4.331, 22.572], [3.176, 2.573, 24.347], [2.65, 1.779, 12.746], [9.803, 6.083, 22.856], [4.158, 2.633, 20.78], [0.733, 2.58, 24.398], [1.443, 4.15, 18.512], [6.982, 10.141, 14.641], [4.322, 9.504, 20.729], [8.429, 1.902, 18.527], [1.175, 4.268, 16.421], [7.614, 3.21, 17.132], [4.057, 7.81, 18.716], [8.071, 7.801, 20.103], [5.666, 7.829, 22.562], [4.548, 6.079, 22.867], [3.142, 7.819, 22.382], [8.424, 2.586, 24.326], [5.516, 6.099, 18.99], [1.764, 9.83, 20.596], [9.435, 4.34, 18.832], [1.885, 7.828, 23.967], [1.883, 4.328, 23.974], [8.392, 4.333, 22.369], [1.776, 6.026, 20.215], [2.874, 7.764, 20.294], [8.392, 0.837, 22.368], [7.133, 0.833, 23.951], [6.926, 6.105, 20.534], [3.237, 0.929, 20.273], [8.424, 9.583, 24.318], [2.834, 4.156, 20.179], [6.911, 4.545, 18.525], [7.905, 1.198, 20.343], [3.14, 4.32, 22.39], [0.734, 9.58, 24.395], [4.549, 9.579, 22.86], [1.762, 2.305, 20.029], [1.885, 0.829, 23.969], [0.98, 5.295, 14.571], [0.42, 7.833, 22.573], [8.016, 4.402, 20.301], [5.985, 9.583, 24.381], [8.424, 6.086, 24.32], [9.144, 7.403, 18.535], [8.395, 7.83, 22.366], [9.759, 9.413, 20.543], [6.872, 2.732, 20.658], [5.663, 0.833, 22.566], [10.531, 2.529, 18.855], [5.379, 9.449, 18.831], [4.154, 4.298, 18.622], [7.441, 10.417, 16.144], [5.536, 3.147, 16.791], [10.158, 4.476, 12.152], [0.544, 9.592, 19.662], [10.455, 5.942, 12.491], [1.466, 2.862, 14.625], [9.264, 7.743, 16.572], [5.093, 5.66, 16.902], [0.42, 5.996, 16.972], [10.245, 0.15, 15.618], [3.228, 4.022, 16.302], [8.741, 9.691, 16.359], [0.343, 0.263, 18.719], [0.919, 3.528, 12.164], [6.299, 9.983, 17.043], [4.786, 5.852, 11.9], [7.272, 2.096, 13.309], [7.6, 1.436, 16.122], [1.489, 7.563, 13.769], [4.519, 4.258, 17.072], [1.032, 8.236, 19.069], [2.027, 3.07, 13.292], [0.351, 6.56, 14.067]]}, "run_times": ["melt and quench of 2 cells with the learned potential PET-MAD, 64 runs (168 atoms): 2,181 to 4,657 s each on 4 vCPUs (AMD EPYC, Intel Xeon).", "r²SCAN relaxation, 128 runs (168 atoms): 106 to 568 s each on 16 vCPUs (AMD EPYC, Intel Xeon).", "HSE06 single point, 4 runs (168 atoms): 390 to 736 s each on 16 vCPUs (AMD EPYC, Intel Xeon)."]}